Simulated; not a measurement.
{"series": "Core levels after adsorption of F on Ru(0001)", "what_changes": "how the surface is ended", "about": "These values are gathered from the members' own records, and the series may have further members that aren't given here. A pair of members is compared in the methods that have both. The methods disagree on it if two put it in opposite orders, each by more than any stated margin, and it's otherwise too close to tell if one is within that margin. Signs are counted likewise. A percentage is null where the mean size is within the margin. Agreement between methods doesn't show that they're right.", "quantities": [{"quantity": "F 1s binding energy from the Fermi level, in eV", "methods_and_checks": ["Plane-wave PAW DFT in VASP 6.6.1, as the difference of total energies with and without a core hole, corrected on a surface for the hole's periodic images. Each functional takes the same structure, which r²SCAN+rVV10 in our DFT code relaxed, mostly from a learned potential's proposal. Each element's binding energies are tied to one measured line, so the functionals' agreement on their size shows little, and it's their changes between members that test them. The runs have a frozen core, and on our test molecules r²SCAN's 2p shifts of Al, Si, P and S were on average 6 to 7% larger than all-electron PySCF's, by up to 0.6 eV, and some metals' were off by as large a share or more. A small shift whose initial- and final-state parts nearly cancel can be off by a larger one. A member with unlike atoms of an element gives the sort that its note names. Unless the quantity names an element, that atom can be of another element from one member to the next, as the one that binds comes first. Outside metals each face has its own zero, its vacuum level, so a change of binding energy between faces includes that of their potentials, and spectra wouldn't show it as it stands. Members can differ in their site and coverage, and their own records have the known errors."], "members": [{"member": "bare Ru(0001)", "note": "1s of F, bonded to 3 Ru of the surface; its sort is unchecked against measurements", "r²SCAN": 683.15, "RPBE": 683.18, "PBEsol": 683.3}, {"member": "Ru(0001), with a full layer of H in fcc hollows", "note": "1s of F, bonded to Ru of the surface; its sort is unchecked against measurements", "r²SCAN": 681.37, "RPBE": 681.48, "PBEsol": 681.63}, {"member": "Ru(0001), with a quarter layer of O in hcp hollows (2×2)", "note": "1s of F, bonded to Ru of the surface; its sort is unchecked against measurements", "r²SCAN": 681.98, "RPBE": 682.09, "PBEsol": 682.17}], "agreement": {"margin": 0.1, "all methods": {"on_each_member's_sign": {"agree": 3, "disagree": 0}, "on_each_pair's_order": {"agree": 3, "disagree": 0}}, "RPBE against r²SCAN": {"on_each_member's_sign": {"agree": 3, "disagree": 0}, "on_each_pair's_order": {"agree": 3, "disagree": 0}, "mean_difference": 0.0833, "mean_absolute_difference_as_percent_of_the_mean_size": 0.0, "mean_absolute_difference_in_changes_between_members_as_percent_of_their_mean_size": 4.5}, "PBEsol against r²SCAN": {"on_each_member's_sign": {"agree": 3, "disagree": 0}, "on_each_pair's_order": {"agree": 3, "disagree": 0}, "mean_difference": 0.2, "mean_absolute_difference_as_percent_of_the_mean_size": 0.0, "mean_absolute_difference_in_changes_between_members_as_percent_of_their_mean_size": 6.2}}}, {"quantity": "shift from the substrate's own line, of a surface atom that the species has changed, in eV", "methods_and_checks": ["Plane-wave PAW DFT in VASP 6.6.1, as the difference of total energies with and without a core hole, corrected on a surface for the hole's periodic images. Each functional takes the same structure, which r²SCAN+rVV10 in our DFT code relaxed, mostly from a learned potential's proposal. Each element's binding energies are tied to one measured line, so the functionals' agreement on their size shows little, and it's their changes between members that test them. The runs have a frozen core, and on our test molecules r²SCAN's 2p shifts of Al, Si, P and S were on average 6 to 7% larger than all-electron PySCF's, by up to 0.6 eV, and some metals' were off by as large a share or more. A small shift whose initial- and final-state parts nearly cancel can be off by a larger one. A member with unlike atoms of an element gives the sort that its note names. Unless the quantity names an element, that atom can be of another element from one member to the next, as the one that binds comes first. Outside metals each face has its own zero, its vacuum level, so a change of binding energy between faces includes that of their potentials, and spectra wouldn't show it as it stands. Members can differ in their site and coverage, and their own records have the known errors."], "members": [{"member": "bare Ru(0001)", "note": "3d5/2 of surface Ru bonded to 9 Ru, and to F of the species; its sort is unchecked against measurements", "r²SCAN": -0.27, "RPBE": -0.26, "PBEsol": -0.23}, {"member": "Ru(0001), with a full layer of H in fcc hollows", "note": "3d5/2 of surface Ru bonded to 9 Ru, and to F of the species; its sort is unchecked against measurements", "r²SCAN": 0.27, "RPBE": 0.27, "PBEsol": 0.27}, {"member": "Ru(0001), with a quarter layer of O in hcp hollows (2×2)", "note": "3d5/2 of surface Ru bonded to 9 Ru, and to F of the species; its sort is unchecked against measurements", "r²SCAN": 0.03, "RPBE": 0.04, "PBEsol": 0.07}], "agreement": {"margin": 0.1, "all methods": {"on_each_member's_sign": {"agree": 2, "disagree": 0, "too_close_to_tell": 1}, "on_each_pair's_order": {"agree": 3, "disagree": 0}}, "RPBE against r²SCAN": {"on_each_member's_sign": {"agree": 2, "disagree": 0, "too_close_to_tell": 1}, "on_each_pair's_order": {"agree": 3, "disagree": 0}, "mean_difference": 0.00667, "mean_absolute_difference_as_percent_of_the_mean_size": 3.5, "mean_absolute_difference_in_changes_between_members_as_percent_of_their_mean_size": 1.9}, "PBEsol against r²SCAN": {"on_each_member's_sign": {"agree": 2, "disagree": 0, "too_close_to_tell": 1}, "on_each_pair's_order": {"agree": 3, "disagree": 0}, "mean_difference": 0.0267, "mean_absolute_difference_as_percent_of_the_mean_size": 14.0, "mean_absolute_difference_in_changes_between_members_as_percent_of_their_mean_size": 7.4}}}]}